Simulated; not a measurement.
{"formula": "TaV2MoO6", "space_group": "R3", "property": "spontaneous polarisation and its reversal", "method": {"name": "r²SCAN+U (U = 1 eV on V and 2.7 eV on Mo), with a search for a non-polar structure from which the Berry phase could be followed, at 0 K", "program": "The DFT code, with our own scripts for that search", "known_error": "The error of these figures isn't known, since our tests against measurement counted no such run."}, "notes": ["Of three far references that were found, DFT was given only the one that a learned potential, PET-OMat, chose after relaxing each itself. No value here is the potential's.", "References were sought only in the cell of the crystal's magnetic order. An antipolar order that needs a larger cell wasn't tried, and could lie far lower, even below the crystal.", "The search can miss a real ferroelectric, as in our tests it did NaNO₂, which reverses by turning its groups.", "The values leave out spin–orbit coupling.", "The remaining notes are on the crystal's structure and ground state.", "The gap in r²SCAN+U may be too narrow, but a U on Mo or W can also open a gap in a crystal that is really a metal.", "r²SCAN+U can choose the wrong magnetic order, or give one to a crystal that really has none."], "caution": "Some of these results are doubtful; see the notes after them.", "values": {"spontaneous_polarisation_μC_per_cm2": null, "switching_barrier_upper_bound_meV_per_atom": null, "polar_well_depth_upper_bound_meV_per_atom": null, "ideal_switching_field_upper_bound_MV_per_cm": null}, "structure": {"cell": {"a": 5.182, "c": 14.574}, "sites": [["Ta", "3a", 0, 0, 0], ["V", "3a", 0, 0, 0.1906], ["V", "3a", 0, 0, 0.6913], ["Mo", "3a", 0, 0, 0.5022], ["O", "9b", 0.0084, 0.7016, 0.0916], ["O", "9b", 0.0193, 0.3326, 0.5979]], "relaxed_in": "r²SCAN+U (U = 1 eV on V and 2.7 eV on Mo)", "starting_structure": "a calculated one from the Alexandria database"}, "ground_state": {"method": "r²SCAN+U", "program": "dft", "energy_above_hull_meV_per_atom": 69, "magnetic_order": "antiferromagnetic", "kind_of_order_is_decided_in_this_method": false}, "notes_on_the_results": {"notes": ["This run failed a check, so its figures are only in these notes, as calculated, and aren't given as values. The non-polar structure that was found is so distant that, without a firm path to it, it says little of the polar well.", "No polarisation or barrier is given. The reference is a non-polar structure halfway to the reversed crystal, but it came out with no gap, or one under 0.15 eV, which in a magnet may be a failing of the calculation. Each atom is taken straight to a nearby place of its kind in the reversed copy, so routes on which a group turns far, and most on which layers slide, aren't tried.", "Relaxed with its symmetry held, the reference has space group P-1, and came out 570 meV per atom above the crystal.", "With its own axes and origin, it has a = 4.825 Å, b = 5.449 Å, c = 5.565 Å, alpha = 106.86°, beta = 108.21° and gamma = 104.28°, with Ta at 1a (0, 0, 0), V at 2i (0.3584, 0.5993, 0.2121), Mo at 1b (0, 0, 0.5), O at 1f (0.5, 0, 0.5), O at 1h (0.5, 0.5, 0.5), O at 2i (0.0869, 0.6669, 0.8887) and O at 2i (0.312, 0.2354, 0.9134).", "The reference lies so high that it says little of how firmly the crystal is polar, and no depth is given for the polar well.", "The search found only far references, which take a large shear, or a shift of over 1.2 Å for some atom or 0.56 Å as a root mean square. A real crystal may well not switch by so long a route.", "The remaining notes are on the crystal's structure and ground state.", "The lowest calculated mixture of competing phases rests on the fitted energy of Mo, with which that metal's compounds are usually off by 0.1 eV for each of its atoms, and seldom by over 0.3. Alloys and other metal-rich compounds of Mo are left out in r²SCAN+U, and one of them might lower the mixture.", "The magnetic order is undecided, since the runs disagree on how the lowest states rank."]}, "run_times": {"this_property": ["The learned potential PET-OMat, screening of polarisation-switching paths (20 atoms, 3 paths): 20 s on 4 vCPUs (Intel Xeon).", "r²SCAN+U relaxation, 3 runs (20 atoms, spin-polarised): from 21 s (80 k-points, 3 steps) to 70 s (60 k-points, 22 steps) on 16 vCPUs (AMD EPYC), summing to 2.0 min.", "r²SCAN+U single point (20 atoms, 168 k-points, spin-polarised): 23 s on 16 vCPUs (AMD EPYC).", "r²SCAN+U single point with band energies, 2 runs (20 atoms, 168 k-points, spin-polarised): 21 s (bands at 7 k-points) and 51 s (bands at 276 k-points) on 16 vCPUs (AMD EPYC).", "Together these used 58 vCPU-minutes."]}}